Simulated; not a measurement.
{"formula": "RuIBr2", "space_group": "Amm2", "property": "plasma frequency and Fermi velocity", "method": {"name": "r²SCAN+rVV10", "program": "The DFT code and BoltzTraP2 26.3.1", "known_error": "In our tests on 28 metals, its plasma frequencies missed the measured ones by 13% in the median and were mostly too high, most of all in the magnets Fe and FeSn, at 1.7 and 2.6 times the measured."}, "notes": ["BoltzTraP2 interpolated the bands from 399 irreducible k-points. The sums over the Fermi surface are at 300 K, without spin–orbit coupling. The plasma frequency is Drude's, unscreened. All electrons are taken to have one mean free path λ, which isn't calculated. Correlations that make electrons heavier are left out."], "caution": "The crystal's structure or ground state is in some doubt; see the notes after the results.", "structure": {"cell": {"a": 5.93, "b": 11.784, "c": 6.662}, "sites": [["Ru", "4c", 0.2294, 0, 0], ["I", "4d", 0, 0.1637, 0.1722], ["Br", "2a", 0, 0, 0.6896], ["Br", "2b", 0.5, 0, 0.2942], ["Br", "4e", 0.5, 0.1449, 0.8461]], "relaxed_in": "r²SCAN+rVV10", "starting_structure": "a calculated one from the Open Quantum Materials Database"}, "values": {"plasma_frequency_eV": 0.67, "rms_fermi_velocity_1e5_m_per_s": 1.21, "resistivity_times_mean_free_path_1e-16_ohm_m2": 174, "lowest_plasma_frequency_eV": 0.59, "highest_plasma_frequency_eV": 0.78, "resistivity_times_mean_free_path_along_best_axis_1e-16_ohm_m2": 157, "resistivity_times_mean_free_path_along_worst_axis_1e-16_ohm_m2": 187}, "ground_state": {"method": "r²SCAN+rVV10", "program": "dft", "energy_above_hull_meV_per_atom": 6, "magnetic_order": "none"}, "notes_on_the_results": {"notes": ["The plasma frequency is 0.78 eV along a, 0.61 along b and 0.59 along c, with a root mean square of 0.67. On their own k-mesh, these sums have 0.34 states per eV and atom at the Fermi level.", "The resistivity times λ is 157 × 10⁻¹⁶ Ω m² along a, 181 along c and 187 along b, with a harmonic mean of 174.", "The remaining notes are on the crystal's structure and ground state.", "In our runs, under 1% of the halogen-rich crystals that began from a measured structure were metals without moments. So the real crystal may distort, split its valences or take moments, and have a gap, though HSE06 seldom opened one in such a metal's own structure.", "Spin–orbit coupling takes the ground state's density of states at the Fermi level from 0.34 to 0.00 per eV per atom."]}, "run_times": {"this_property": ["r²SCAN+rVV10 single point with band energies, 5 runs (8 atoms, 192 k-points): from 19 s (bands at 161 k-points) to 32 s (bands at 320 k-points) on 16 vCPUs (Intel Xeon), summing to 2.2 min.", "BoltzTraP2, band interpolation and Boltzmann transport, 3 runs (8 atoms, 5 bands): from 3 s (68 irreducible k-points) to 5 s (399 irreducible k-points) on 4 vCPUs (AMD EPYC), summing to 11 s.", "Together these used 36 vCPU-minutes."]}}